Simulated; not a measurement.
{"formula": "Ba0.754Sr0.246O", "space_group": "Fm-3m", "property": "random alloy", "of": {"alloy": "Ba1-xSrxO", "x": 0.246}, "method": {"name": "r²SCAN on a special quasirandom cell of 130 atoms, at 0 K and without the entropy of mixing; the gap is HSE06's without spin–orbit coupling, self-consistent on one k-point, plus what a dense mesh adds in the end members, and with degenerate band edges averaged", "program": "The DFT code, and icet 4.0 for the arrangement", "known_error": "In our tests on 150 semiconductors to which it gave 1 to 4 eV, HSE06 missed the measured gap by 0.3 eV on average, and was up to about 1 eV too narrow in ionic ones; in 15 alloys, mostly of tetrahedral semiconductors, its bowing was 0.2 eV off on average."}, "notes": ["The gap with spin–orbit coupling is HSE06's, less the 0.04 eV that the coupling takes from the end members' gaps in r²SCAN, in proportion.", "The distances are means over each shared site's 6 nearest atoms.", "The formation energy is relative to bcc Ba, fcc Sr (ferromagnetic in r²SCAN, unlike the real metal; the moments lower it by about 8 meV per atom) and O₂ molecules.", "Our list of phases has no other structure of this formula, so none was compared."], "structure": {"cell": {"a": 5.453}, "sites": [[{"Ba": 0.754, "Sr": 0.246}, "4a", 0, 0, 0], ["O", "4b", 0.5, 0.5, 0.5]], "relaxed_in": "r²SCAN", "starting_structure": "one between the relaxed BaO and SrO, both begun in the structure of BaO, which is a measured one from the Crystallography Open Database"}, "values": {"band_gap_eV": 3.56, "band_gap_with_spin_orbit_eV": 3.52, "gap_type": "direct", "valence_top_at": "X", "conduction_bottom_at": "X", "bowing_at_this_x_eV": 0.78, "end_members_gaps_in_this_structure_eV": {"BaO": 3.32, "SrO": 4.79}, "mixing_energy_meV_per_atom": 17.7, "interaction_parameter_eV_per_shared_site": 0.191, "formation_energy_eV_per_atom": -2.795, "density_g_per_cm3": 5.78, "volume_Å3_per_atom": 20.27, "volume_above_vegards_law_percent": 0.2, "mean_nearest_neighbour_distances_Å": {"Ba–O": 2.75, "Sr–O": 2.65}}, "ground_state": {"method": "r²SCAN", "program": "dft", "energy_above_hull_meV_per_atom": 18}, "notes_on_the_results": {"notes": ["The bowing is of the gap at X, which is 3.32 eV in BaO and 4.89 in SrO.", "The structure is the supercell's average, in BaO's symmetry, and the atoms lie up to 0.19 Å from its sites. A learned potential took the relaxation's first steps, and DFT finished it."]}, "run_times": {"this_property": ["The learned potential PET-MAD, first guess at the structure, which DFT may not use, 2 runs (2 atoms): 9 to 14 s each on 4 vCPUs (AMD EPYC).", "r²SCAN single point, 6 runs (2 atoms): from 4 s (6×6×6 k-mesh, spin-polarised) to 7 s (520 k-points) on 4 vCPUs, summing to 29 s.", "r²SCAN relaxation, 2 runs (2 atoms, 4 steps): 4 s (7×7×7 k-mesh) and 5 s (6×6×6 k-mesh) on 4 vCPUs.", "r²SCAN relaxation (130 atoms, 2×2×2 k-mesh, 5 steps): 2.9 min on 16 vCPUs (AMD EPYC).", "r²SCAN single point with band energies, 8 runs (2 atoms): from 4 s (6×6×6 k-mesh, bands at 17 k-points) to 5 s (6×6×6 k-mesh, bands at 68 k-points) on 4 vCPUs, summing to 33 s.", "r²SCAN single point with band energies (130 atoms, 1 k-point, bands at 3 k-points): 39 s on 16 vCPUs (AMD EPYC).", "The learned potential PET-MAD, relaxations of the shaken end members, with the choice of their supercell (130 atoms): 64 s on 4 vCPUs (AMD EPYC).", "HSE06 single point with band energies, 4 runs (2 atoms, bands at 2 k-points): from 4 s (5×5×5 k-mesh) to 8 s (65 k-points) on 16 vCPUs (AMD EPYC), summing to 23 s.", "icet and the learned potential PET-MAD, search for a special quasirandom structure, and its relaxation to start DFT from (130 atoms): 62 s on 4 vCPUs (AMD EPYC).", "r²SCAN+SOC single point with band energies, 2 runs (2 atoms, 65 k-points, bands at 2 k-points): 5 to 6 s each on 4 vCPUs (AMD EPYC).", "HSE06 single point with unfolded bands (130 atoms, 1 k-point, bands at 1 k-point): 16 min on 32 vCPUs (AMD EPYC).", "Together these used 9.8 vCPU-hours.", "Its runs, timed or not, include those on its pure end members."]}}